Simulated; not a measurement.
{"property": "core-level binding energies and their shifts (XPS)", "surface": "α-cristobalite SiO₂(101) with 4.9 F per nm²", "species": "Zr(NMe2)4 (tetrakis(dimethylamido)zirconium), adsorbed whole. Its Zr is bonded to 1 F of the surface; 1 of its N is bonded to 1 Si of the surface.", "structure_from": "r²SCAN+rVV10 in our DFT code relaxed it, after a search with a learned potential. It's the lowest structure found in which the adsorbate stays whole, but the search also met a lower product of a reaction. In that functional it lies at -0.94 eV from the clean slab and the free adsorbate.", "series": ["Core levels after adsorption of compounds of Zr on α-cristobalite SiO₂(101) with 4.9 F per nm², changing the ligands", "Core levels after adsorption of Zr(NMe2)4 on fluorinated crystalline oxides, changing the oxide", "Core levels after adsorption of Zr(NMe2)4 on α-cristobalite SiO₂(101), changing how the surface is ended"], "slab": "The slab was cut from the bulk crystal, with two sheets of tetrahedra. Its lowest layers are held at the bulk's places, and their cut bonds are capped with H. Its top was annealed with the learned potential PET-MAD-S 1.6, and r²SCAN+rVV10 then chose among several forms. Here its cell has 56 O, 32 Si, 32 H, 8 F, Zr, 8 C and 4 N in all, on 1.63 nm², which makes 0.61 of the added species per nm².", "definition": "A binding energy is the energy that takes one electron out of that atom's core shell, with the other electrons relaxed and the nuclei held, as in the main line of an X-ray photoelectron spectrum (XPS). It counts from the clean face's vacuum level, with the substrate's own lines held where they are on the clean face, as spectra are aligned in practice. A measured spectrum counts from the sample's Fermi level, and so lies several eV lower, so it's the distances between the lines here, the substrate's included, that compare with one. A shift is this line less the other, so that a positive one is a higher binding energy. Its initial-state part is the change in the depth of the shell's Kohn–Sham level without a hole, and its final-state part is the rest, which is negative where the hole is better screened. Satellites, multiplets and vibrations are left out.", "method": "Plane-wave PAW DFT in VASP 6.6.1, in r²SCAN, HSE06 and PBEsol, all on that one structure, with a cutoff of 450 eV, real-space projectors, Gaussian smearing of 0.05 eV, the Γ point, and the Coulomb kernel cut off across the vacuum. The PAW files are O, Si_GW, H, F, Zr_sv, C and N_GW. Each energy is the difference of two self-consistent total energies, with and without the hole (ΔSCF). The hole is spherical and has no spin, and the rest of the core is frozen. The runs have no spin. The electron leaves the slab. Our own classical correction turns the thin slab, with a hole in every cell, into a thick solid with one hole. It treats the hole as a charge in a layered dielectric (after Komsa and Pasquarello, Phys. Rev. Lett. 110, 095505, 2013), whose permittivity is the slab's own answer to a field in r²SCAN. With a hole the bands' fillings are held, with few or no empty bands, so VASP's warnings of too few bands and of their order are expected. The energy is minimised until a step gains under 3 meV, or for at most 16 steps (twice, if those still gain over 30), in PBEsol from the ground state's orbitals, and then in each other functional from the last one's. That aims at the state which grows out of the ground state, though where the hole pulls an empty level down, electrons can drift into it. Charges are Bader's, from critic2, and count the hole's own. They're only a rough guide to a shift, since a hole makes its atom's basin swell, and the border between two atoms of one element moves easily. So a species' gain of Bader electrons overstates what the hole draws from the slab, most of all where its atom is bonded to the surface. A bond here is a distance within about 0.4 Å of the sum of two covalent radii.", "scale": "The calculation gives only differences, so each functional is made to match one measured line of each element, which no shift depends on: Zr 3d5/2 at 178.8 eV from the Fermi level in zirconium (as given by the X-Ray Data Booklet), with HSE06 made to match r²SCAN on ZrCl4 gas instead; N 1s at 405.52 eV in NH3 gas (as given by Jana and Herbert, 2023); C 1s at 290.84 eV in CH4 gas (as given by Wang and Chong, 2025); Si 2p3/2 at 107.1 eV in SiH4 gas (our estimate from the 107.3 eV that Ozaki et al., 2016 give for Si 2p, which we take for the doublet's centre); F 1s at 694.31 eV in HF gas (as given by Beach, 1985); O 1s at 539.9 eV in H2O gas (as given by Ozaki et al., 2016). ", "known_errors": "Our lab check was on OH, water and small molecules on oxides, half of them on TiO₂. r²SCAN missed 14 measured shifts between two lines of one element in one sample by 0.30 eV on average, or 11% of their mean size (HSE06 by 0.31 eV and PBEsol by 0.29 eV), and by 1.1 at most, and had the right sign in 14 of the 14 of 0.2 eV or more. It missed 4 distances between lines of unlike elements by 0.34 eV on average, or 0.16% (HSE06 by 0.26 eV and PBEsol by 0.53 eV), and by 0.5 at most. That met our own marks. It had no case like this one, with such a species on this sort of substrate, so these values' errors may be larger. A transition metal's own line in a compound is less sure: r²SCAN missed 6 measured shifts of Ti, Cr, Fe and Co between gases by 0.45 eV on average, or 18% (HSE06 by 0.30 eV). The scale of Zr is set in a metallic crystal, and carries over to other materials less well. On such scales r²SCAN's binding energies of gases were off from measurements by -0.1 to +0.1 eV for Sn, -1.2 to -0.3 eV for Ti, -1.1 to -0.3 eV for Cr, +0.3 to +0.4 eV for Fe and +0.2 to +0.9 eV for Co (at most 0.3%), and no other element was tested. A distance between such a line and another element's has that error too, and shifts between like compounds should be surer. On the molecules by which we chose the PAW files, r²SCAN's shifts differed on average from those of all-electron PySCF, whose whole core relaxes, by 0.05 eV for Zr (2%; 4 molecules; 0.05 eV in the final-state part alone), 0.04 eV for N (1%; 8 molecules; 0.02 eV in the final-state part alone), 0.05 eV for C (1%; 10 molecules; 0.03 eV in the final-state part alone), 0.18 eV for Si (7%; 6 molecules; 0.11 eV in the final-state part alone), 0.03 eV for F (3%; 8 molecules; 0.01 eV in the final-state part alone) and 0.03 eV for O (2%; 8 molecules; 0.05 eV in the final-state part alone). In tests on a few insulators and semiconductors, a line moved by 0.03 eV on average and 0.16 at most with the holes twice as far apart, at the same coverage (21 holes, in PBEsol); by 0.03 eV on average and 0.10 at most with a thicker slab (9 holes, in PBEsol); by 0.01 eV on average and 0.08 at most with a finer k-mesh (15 holes, in PBEsol); by 0.03 eV on average and 0.13 at most with a cutoff of 600 eV and exact projectors (9 holes, in r²SCAN). Between our thin slabs of one compound, the distance of the substrate's own lines from each other varies by up to about 0.4 eV (0.7 in SrTiO₃). No shift of a surface species from a free molecule was checked against measurements, and such a one also has the error of the face's vacuum level. The lines are for this coverage, and include the field of the species in the other cells. In three PBEsol tests outside metals, a quarter of the coverage moved a line by 0.14 to 0.37 eV, or 14 to 27% of the species' change to the vacuum level. A line also depends on its structure: bonds 0.02 Å shorter moved one molecule's Hf 4f by 0.22 eV.", "substrate": {"about": "Its own lines are of a hole on one atom near the clean slab's middle, which is only 4 Å under its outermost atoms, moved by their initial-state shifts to the mean of that element's atoms there.", "binding_energy_eV": {"Si 2p3/2": {"r²SCAN": 109.78, "HSE06": 109.84, "PBEsol": 109.51}, "O 1s": {"r²SCAN": 538.98, "HSE06": 538.97, "PBEsol": 538.93}}, "electronic_permittivity_in_the_slab's_middle_in_r²SCAN": 2.2, "change_of_the_vacuum_level_from_the_clean_face's_in_r²SCAN_eV": -0.97}, "lines": [{"line": "Zr 3d5/2", "atom": "Zr1", "which_is": "Zr in Zr(NMe2)4, bonded to 4 N, and to F of the surface", "atoms_like_it_with_itself": 1, "bond_lengths_ang": {"N": [2.03, 2.03, 2.08, 2.33], "surface F": [2.28]}, "height_over_the_clean_face's_outermost_heavy_atom_ang": 1.7, "binding_energy_eV": {"r²SCAN": 186.42, "HSE06": 186.44, "PBEsol": 186.08}, "shifts": [{"from": "free Zr(NMe2)4's Zr bonded to 4 N", "eV": {"r²SCAN": 1.2, "HSE06": 1.22, "PBEsol": 1.15}, "initial-state_part_in_r²SCAN_eV": 1.73, "final-state_part_in_r²SCAN_eV": -0.53}], "in_r²SCAN": {"bader_charge_without_and_with_the_hole_e": [2.37, 2.28], "species'_gain_of_bader_electrons_with_the_hole": 0.1, "correction_for_the_hole's_images_already_included_eV": 2.31}}, {"line": "N 1s", "atom": "N2", "which_is": "N in Zr(NMe2)4, bonded to 2 C and Zr, and to Si of the surface", "atoms_like_it_with_itself": 1, "bond_lengths_ang": {"C": [1.48, 1.48], "Zr": [2.33], "surface Si": [1.85]}, "height_over_the_clean_face's_outermost_heavy_atom_ang": 0.3, "binding_energy_eV": {"r²SCAN": 405.24, "HSE06": 405.38, "PBEsol": 405.32}, "shifts": [{"from": "free Zr(NMe2)4's N bonded to 2 C and Zr", "eV": {"r²SCAN": 2.4, "HSE06": 2.5, "PBEsol": 2.31}, "initial-state_part_in_r²SCAN_eV": 2.85, "final-state_part_in_r²SCAN_eV": -0.45}], "in_r²SCAN": {"bader_charge_without_and_with_the_hole_e": [-1.47, -1.31], "species'_gain_of_bader_electrons_with_the_hole": 0.15, "correction_for_the_hole's_images_already_included_eV": 2.18}}, {"line": "C 1s", "atom": "C3", "which_is": "C in Zr(NMe2)4, bonded to 3 H and N", "atoms_like_it_with_itself": 8, "bond_lengths_ang": {"H": [1.09, 1.1, 1.1], "N": [1.45]}, "height_over_the_clean_face's_outermost_heavy_atom_ang": 2.5, "binding_energy_eV": {"r²SCAN": 291.41, "HSE06": 291.43, "PBEsol": 291.36}, "shifts": [{"from": "free Zr(NMe2)4's C bonded to 3 H and N (the mean of 8 such atoms, at 290.89 eV in r²SCAN, which lie from 290.81 to 290.98)", "eV": {"r²SCAN": 0.52, "HSE06": 0.51, "PBEsol": 0.49}, "initial-state_part_in_r²SCAN_eV": 1.02, "final-state_part_in_r²SCAN_eV": -0.5}], "in_r²SCAN": {"bader_charge_without_and_with_the_hole_e": [0.44, -0.74], "species'_gain_of_bader_electrons_with_the_hole": 0.06, "range_of_the_like_atoms'_initial-state_shifts_from_this_one_eV": [-0.03, 0.84], "correction_for_the_hole's_images_already_included_eV": 2.32}}, {"line": "N 1s", "atom": "N4", "which_is": "N in Zr(NMe2)4, bonded to 2 C and Zr", "atoms_like_it_with_itself": 3, "bond_lengths_ang": {"C": [1.44, 1.45], "Zr": [2.03]}, "height_over_the_clean_face's_outermost_heavy_atom_ang": 2.3, "binding_energy_eV": {"r²SCAN": 403.53, "HSE06": 403.58, "PBEsol": 403.68}, "shifts": [{"from": "free Zr(NMe2)4's N bonded to 2 C and Zr", "eV": {"r²SCAN": 0.69, "HSE06": 0.7, "PBEsol": 0.66}, "initial-state_part_in_r²SCAN_eV": 1.24, "final-state_part_in_r²SCAN_eV": -0.55}], "in_r²SCAN": {"bader_charge_without_and_with_the_hole_e": [-1.29, -1.2], "species'_gain_of_bader_electrons_with_the_hole": 0.07, "range_of_the_like_atoms'_initial-state_shifts_from_this_one_eV": [-0.18, 0.14], "correction_for_the_hole's_images_already_included_eV": 2.31}}, {"line": "Si 2p3/2", "atom": "Si5", "which_is": "surface Si bonded to 3 O and F, and to N of the species", "atoms_like_it_with_itself": 1, "bond_lengths_ang": {"O": [1.64, 1.67, 1.71], "F": [1.81], "species N": [1.85]}, "height_over_the_clean_face's_outermost_heavy_atom_ang": -1.5, "binding_energy_eV": {"r²SCAN": 109.35, "HSE06": 109.44, "PBEsol": 109.04}, "shifts": [{"from": "the substrate's own line", "eV": {"r²SCAN": -0.43, "HSE06": -0.4, "PBEsol": -0.46}, "initial-state_part_in_r²SCAN_eV": 0.06, "final-state_part_in_r²SCAN_eV": -0.49}], "in_r²SCAN": {"bader_charge_without_and_with_the_hole_e": [3.21, 3.31], "correction_for_the_hole's_images_already_included_eV": 2.09}}, {"line": "F 1s", "atom": "F6", "which_is": "surface F bonded to Si, and to Zr of the species", "atoms_like_it_with_itself": 1, "bond_lengths_ang": {"Si": [1.81], "species Zr": [2.28]}, "height_over_the_clean_face's_outermost_heavy_atom_ang": -0.5, "binding_energy_eV": {"r²SCAN": 691.56, "HSE06": 691.51, "PBEsol": 691.45}, "in_r²SCAN": {"bader_charge_without_and_with_the_hole_e": [-0.85, -0.07], "correction_for_the_hole's_images_already_included_eV": 2.14}}], "agreement_of_the_functionals": {"shifts_whose_sign_they_agree_on": 5, "shifts_whose_sign_they_disagree_on": 0, "their_mean_span": "0.08 eV, or 8% of the shifts' mean size"}, "clean_face's_top_atoms'_binding_energies_in_r²SCAN_eV": ["F bonded to Si, 0.0 Å deep: 693.33", "Si bonded to F and 3 O, 1.4 Å deep: 110.02", "Si bonded to 4 O, 2.4 Å deep: 109.81", "F bonded to Si, 0.5 Å deep: 693.37", "Si bonded to F and 3 O, 1.9 Å deep: 110.06", "Si bonded to 4 O, 2.9 Å deep: 109.77"], "structure": {"about": "In Å, with z along the outward normal. The atoms with lines are numbered, and the rest of the species and the slab's nearest atoms follow.", "cell_ang": [[12.857, 0.0, 0.0], [-2.052, 12.692, 0.0], [0.0, 0.0, 24.0]], "atoms": ["Zr1 0.00 0.00 0.00", "N2 -1.84 0.07 -1.42", "C3 2.30 -1.99 0.84", "N4 0.98 1.67 0.61", "Si5 -1.15 0.10 -3.14", "F6 0.29 0.62 -2.18", "N 1.04 -1.73 0.18", "C 0.35 -2.93 -0.21", "H 2.16 -2.56 1.77", "H 2.97 -2.58 0.20", "H 2.81 -1.06 1.08", "H 0.91 -3.50 -0.97", "H -0.63 -2.70 -0.66", "H 0.16 -3.60 0.64", "C 1.11 2.98 0.04", "C 1.65 1.56 1.89", "H 2.16 3.27 -0.08", "H 0.65 3.02 -0.95", "H 0.62 3.75 0.66", "H 1.49 0.57 2.34", "H 1.27 2.30 2.61", "H 2.73 1.71 1.80", "C -2.85 -0.97 -1.11", "C -2.35 1.39 -0.99", "H -2.89 -1.10 -0.03", "H -2.56 -1.92 -1.57", "H -3.84 -0.71 -1.47", "H -2.65 1.34 0.06", "H -1.58 2.16 -1.11", "H -3.22 1.70 -1.57", "C -1.64 -1.39 2.31", "N -1.19 -0.16 1.70", "C -1.70 0.98 2.44", "H -1.28 -2.26 1.75", "H -1.28 -1.48 3.34", "H -2.74 -1.45 2.35", "H -1.32 1.92 2.02", "H -2.80 1.02 2.44", "H -1.39 0.93 3.49", "O -0.37 -1.30 -3.50", "O -0.78 1.33 -4.20", "O -2.65 -0.27 -3.88", "O -5.21 -0.29 -3.13", "O -4.00 1.95 -3.76", "F 2.69 -2.44 -2.22", "F -1.27 4.53 -1.67", "F 2.72 1.21 -1.70", "O -1.44 -3.66 -3.08", "O 1.41 2.73 -3.49", "F -4.81 3.82 -2.18", "Si -4.09 0.37 -4.10", "Si 2.71 1.87 -3.13", "O -4.06 -3.67 -3.51", "F -6.60 -1.87 -1.69", "O 1.02 -3.44 -3.98", "Si 0.12 2.63 -4.48", "Si -2.77 -4.55 -3.14", "Si -4.89 3.27 -3.66", "Si -0.47 -2.79 -4.04", "Si -6.47 -1.28 -3.15", "Si 2.54 -3.02 -3.67", "F -2.98 -5.16 -1.70", "O 2.85 0.71 -4.25"]}, "run_times": ["the ground state of a slab in VASP, in PBEsol and then r²SCAN and then HSE06, with its answer to a field (141 atoms): 1,730 s on 16 vCPUs (Intel Xeon).", "a core hole of a slab in VASP, in PBEsol and then r²SCAN and then HSE06, 6 runs (141 atoms): 667 to 1,138 s each on 16 vCPUs (AMD EPYC, Intel Xeon)."]}